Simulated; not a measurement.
{"material": "amorphous SiO₂/largely crystalline HfO₂ with an oxide layer of 50% Be and 50% In", "family": "dipole layers between amorphous silica and largely crystalline hafnia", "design": {"dopant": "Be", "codopant": "In", "share": 50}, "added_cations_1e14_per_cm2": {"Be": 3.63, "In": 3.63}, "method": "Learned potentials made this structure. NEP89 quenched the two films, and PET-MAD relaxed them, and then, with every mass set to 25 u, melted the middle of the stack at 5000 K, held it at 3200 K for 4.5 ps, cooled it to 1400 K in 9 ps and then to 100 K, and relaxed it. r²SCAN at 500 eV (PAW, Γ point, dipole correction) then relaxed it for up to 12 steps, towards 0.12 eV/Å. Atoms tagged 0 stayed where the potentials put them, and those tagged 2 moved as one body. The undoped stacks' and crystalline oxides' values were calculated beforehand in the DFT code, with the same PAW files. A threshold shift is the vacuum step of a blank, which is the same stack with a layer of HfO₂, less this stack's.", "check_against_measurements": "This method missed its check: for six elements, differences between mean shifts were 0.32 V off, where 0.25 was allowed and predicting no change gives 0.44. That supports a large change's direction, and not its size. The other quantities are unchecked. No measured shift was compared for Be. No measured shift was compared for In.", "limits": "There is no silicon channel, gate metal or fixed charge, and the layer was put at the interface by hand. The potentials have no explicit long-range electrostatics. PET-MAD's energies favour large dipoles more than r²SCAN's do, so it probably exaggerates differences between layers. The slab's free faces can set its gap. The melt's height is fixed by an assumed volume for each oxide, which the added thickness mostly repeats.", "note": "This is one small glass. Its step scatters from glass to glass by 0.6 to 1.2 V, depending on the layer, so only the mean of many is a prediction. A state's shares are as the DFT code divides it among the atoms, and another division would give other shares.", "zero_of_the_shifts": "The blank only adds HfO₂ to HfO₂, which should shift nothing, yet its vacuum step lies 0.26 ± 0.05 V from that of the stack with no layer, for an unknown cause. So the zero of these shifts is unsure by about that much, and those from the blank were mostly more negative than the measured ones. This layer's mean shift is negative from the blank and positive from the stack with no layer, so the calculation doesn't show which way it moves a threshold.", "threshold_shift_of_all_cells_V": {"mean": -0.078, "standard_error": 0.077, "cells": 125, "mean_from_the_stack_with_no_layer": 0.182}, "r2SCAN": {"vacuum_step_hafnia_less_silica_eV": -2.03, "slab_gap_eV": 3.086, "highest_filled_state_shares": {"O": 0.94, "Si": 0.03, "Hf": 0.01, "Be": 0.02, "In": 0.0}, "lowest_empty_state_shares": {"O": 0.5, "Si": 0.01, "Hf": 0.1, "Be": 0.0, "In": 0.38}, "threshold_shift_V": 0.928, "largest_force_left_eV_per_angstrom": 0.104, "dopants": {"Be": {"effective_coordination_number": 3.1, "oxygen_bond_angstrom": 1.567, "share_of_its_oxygens_on_Si": 0.64, "share_of_its_oxygens_on_Hf": 0.45}, "In": {"effective_coordination_number": 4.81, "oxygen_bond_angstrom": 2.147, "share_of_its_oxygens_on_Si": 0.24, "share_of_its_oxygens_on_Hf": 0.94}}, "Si_O_Si_bridges": 40, "oxygens_on_one_Si": 16, "O_O_bonds": 0}, "structure_from_the_learned_potentials": {"cell_angstrom": [10.5, 10.5, 28.0], "elements": "O Si O Si O O Si Si O Si O Si O O O O Si O O O O Si Si O O O Si O O O O O Si O O O O Si O O O O Si O O Si Si Si O O O Si O O Si O O O O O O Si Si O O O O O Si Si Si Si O O O O O Hf O Hf O Hf O O O O Hf O O O Hf O O O Hf Hf O O O O O Hf O O O Hf O O O O O Hf Hf Hf Hf Hf Hf O O Hf O O O O Hf Hf O Hf O O Hf O Hf O O O O Hf Hf Hf O O O O O O Be In In Be O O O O Be O O In In Be O O", "tags": "110001111000001110101000011001101010100010010100000011001001111111111100121211121111221212211211111221221222122112122122212212122222111122121211111111111111111111", "positions_angstrom": [[2.888, 0.532, 13.008], [5.867, 0.8, 12.992], [5.775, 4.204, 5.392], [0.482, 7.724, 6.035], [7.397, 4.171, 7.402], [2.67, 3.714, 9.827], [5.862, 0.848, 9.889], [4.03, 7.241, 11.309], [8.938, 1.109, 11.92], [7.151, 4.893, 5.955], [1.87, 5.605, 8.271], [2.647, 4.184, 8.281], [4.549, 8.046, 6.293], [10.038, 4.964, 7.267], [6.611, 2.207, 9.382], [7.14, 5.195, 10.295], [6.508, 6.505, 9.655], [0.224, 9.252, 5.491], [7.686, 7.626, 9.458], [6.677, 8.81, 7.406], [5.659, 1.124, 11.469], [1.114, 0.074, 5.944], [10.056, 5.0, 5.636], [2.691, 8.866, 8.196], [0.391, 0.531, 7.312], [1.103, 4.84, 11.788], [2.602, 4.617, 11.184], [0.072, 7.45, 7.611], [1.223, 1.496, 5.162], [10.218, 5.86, 9.78], [4.413, 8.469, 15.408], [8.544, 4.627, 5.131], [3.227, 9.714, 9.535], [0.797, 4.043, 5.155], [0.919, 1.808, 11.706], [3.434, 2.932, 5.447], [6.898, 10.126, 9.762], [5.918, 7.465, 6.924], [4.088, 4.281, 7.546], [10.306, 6.548, 5.153], [4.096, 7.204, 12.949], [8.363, 1.619, 7.497], [0.286, 5.98, 8.291], [0.815, 9.708, 12.483], [2.669, 10.062, 5.997], [6.732, 4.868, 14.574], [9.507, 0.617, 8.119], [7.537, 9.067, 8.752], [5.611, 6.534, 8.217], [2.092, 7.518, 5.983], [8.942, 9.605, 8.224], [4.738, 3.371, 6.349], [3.244, 10.399, 17.064], [9.911, 1.296, 9.528], [7.131, 2.637, 7.886], [1.788, 3.089, 7.409], [9.542, 3.524, 10.93], [5.706, 2.26, 7.12], [6.842, 6.506, 5.987], [9.072, 5.83, 12.149], [4.465, 0.272, 9.235], [9.934, 1.934, 11.008], [0.301, 9.371, 13.989], [5.568, 7.076, 10.872], [3.614, 3.99, 12.228], [4.997, 1.797, 13.966], [3.631, 8.665, 10.696], [2.099, 0.068, 10.314], [1.734, 0.41, 11.87], [10.118, 5.025, 11.169], [1.808, 2.898, 5.771], [3.081, 8.616, 6.631], [5.439, 0.549, 16.063], [1.951, 8.98, 22.865], [5.406, 0.38, 18.998], [5.451, 8.978, 22.861], [9.015, 5.544, 19.147], [3.714, 6.532, 18.743], [6.858, 2.744, 17.472], [3.702, 2.581, 22.427], [4.189, 5.687, 16.974], [1.446, 3.425, 16.403], [10.199, 2.662, 16.029], [6.312, 6.378, 14.979], [3.704, 4.05, 21.036], [7.204, 4.049, 21.045], [5.518, 4.309, 17.528], [1.96, 6.537, 22.809], [1.813, 10.498, 19.161], [0.201, 4.053, 21.048], [7.201, 2.576, 22.432], [5.283, 5.242, 19.268], [2.375, 4.886, 15.143], [8.951, 6.536, 22.816], [6.675, 1.989, 15.505], [3.542, 1.267, 18.646], [2.671, 2.086, 15.351], [7.312, 1.033, 13.755], [0.151, 4.995, 17.122], [1.955, 3.729, 22.857], [7.205, 1.324, 20.845], [3.605, 0.232, 14.86], [3.71, 6.578, 20.851], [0.194, 1.327, 20.85], [2.004, 5.482, 19.246], [5.454, 5.168, 21.333], [0.199, 9.299, 21.051], [7.204, 6.577, 20.854], [0.138, 0.364, 17.034], [3.7, 9.298, 21.044], [8.949, 3.728, 22.865], [8.78, 4.106, 17.271], [0.104, 1.411, 18.787], [3.703, 7.83, 22.438], [5.845, 7.88, 13.723], [0.201, 7.832, 22.444], [8.951, 5.168, 21.341], [7.245, 5.495, 17.419], [5.453, 1.284, 22.797], [7.202, 7.829, 22.441], [3.7, 1.324, 20.845], [9.056, 0.075, 19.269], [7.204, 9.296, 21.047], [5.453, 6.534, 22.81], [1.391, 9.345, 17.298], [0.2, 2.58, 22.435], [7.938, 4.001, 15.31], [5.452, 10.412, 21.328], [0.204, 6.579, 20.859], [8.949, 8.98, 22.869], [1.95, 10.416, 21.334], [5.449, 3.726, 22.858], [0.277, 6.347, 18.673], [5.308, 9.866, 13.488], [10.073, 7.955, 13.885], [1.708, 2.515, 18.192], [1.95, 1.288, 22.802], [8.95, 10.416, 21.335], [7.453, 0.729, 18.353], [1.954, 5.169, 21.335], [7.582, 7.888, 12.964], [8.948, 1.286, 22.808], [9.094, 2.66, 18.618], [4.207, 2.878, 17.867], [5.502, 3.916, 15.294], [5.164, 7.888, 18.745], [9.717, 1.013, 15.901], [3.176, 6.775, 15.497], [3.673, 3.507, 14.116], [7.551, 5.178, 11.775], [6.763, 4.705, 12.998], [8.17, 0.954, 16.406], [7.264, 9.182, 17.843], [10.459, 8.138, 18.022], [8.8, 0.712, 13.322], [9.83, 0.185, 14.423], [3.068, 6.111, 10.74], [7.218, 7.182, 18.732], [5.223, 9.296, 17.255], [8.99, 7.285, 12.994], [1.578, 9.377, 15.124], [2.454, 7.551, 17.426]]}, "structure_after_r2SCAN": {"cell_angstrom": [10.5, 10.5, 28.0], "elements": "O Si O Si O O Si Si O Si O Si O O O O Si O O O O Si Si O O O Si O O O O O Si O O O O Si O O O O Si O O Si Si Si O O O Si O O Si O O O O O O Si Si O O O O O Si Si Si Si O O O O O Hf O Hf O Hf O O O O Hf O O O Hf O O O Hf Hf O O O O O Hf O O O Hf O O O O O Hf Hf Hf Hf Hf Hf O O Hf O O O O Hf Hf O Hf O O Hf O Hf O O O O Hf Hf Hf O O O O O O Be In In Be O O O O Be O O In In Be O O", "tags": "110001111000001110101000011001101010100010010100000011001001111111111100121211121111221212211211111221221222122112122122212212122222111122121211111111111111111111", "positions_angstrom": [[2.776, 0.392, 12.859], [5.683, 0.635, 12.861], [5.775, 4.204, 5.392], [0.482, 7.724, 6.035], [7.397, 4.171, 7.402], [2.641, 3.656, 9.807], [5.818, 0.847, 9.819], [3.89, 7.212, 11.244], [8.796, 1.192, 11.864], [7.151, 4.893, 5.955], [1.87, 5.605, 8.271], [2.647, 4.184, 8.281], [4.549, 8.046, 6.293], [10.038, 4.964, 7.267], [6.597, 2.209, 9.374], [7.074, 5.187, 10.239], [6.45, 6.526, 9.681], [0.224, 9.252, 5.491], [7.621, 7.655, 9.523], [6.677, 8.81, 7.406], [5.495, 1.102, 11.377], [1.114, 0.074, 5.944], [10.056, 5.0, 5.636], [2.691, 8.866, 8.196], [0.391, 0.531, 7.312], [1.091, 4.821, 11.759], [2.582, 4.591, 11.134], [0.072, 7.45, 7.611], [1.223, 1.496, 5.162], [10.21, 5.89, 9.778], [4.213, 8.315, 15.195], [8.544, 4.627, 5.131], [3.201, 9.731, 9.491], [0.797, 4.043, 5.155], [0.834, 1.783, 11.696], [3.434, 2.932, 5.447], [6.872, 10.136, 9.74], [5.918, 7.465, 6.924], [4.088, 4.281, 7.546], [10.306, 6.548, 5.153], [3.816, 7.1, 12.874], [8.363, 1.619, 7.497], [0.286, 5.98, 8.291], [0.634, 9.662, 12.291], [2.669, 10.062, 5.997], [6.522, 4.688, 14.411], [9.507, 0.617, 8.119], [7.537, 9.067, 8.752], [5.611, 6.534, 8.217], [2.092, 7.518, 5.983], [8.942, 9.605, 8.224], [4.738, 3.371, 6.349], [3.003, 10.174, 16.901], [9.9, 1.268, 9.529], [7.131, 2.637, 7.886], [1.788, 3.089, 7.409], [9.52, 3.533, 10.838], [5.706, 2.26, 7.12], [6.842, 6.506, 5.987], [9.019, 5.742, 12.108], [4.439, 0.26, 9.146], [9.863, 1.945, 10.98], [0.162, 9.283, 13.802], [5.499, 7.061, 10.975], [3.608, 4.03, 12.2], [4.801, 1.589, 13.862], [3.576, 8.66, 10.648], [2.038, 0.079, 10.21], [1.61, 0.354, 11.751], [10.11, 5.011, 11.131], [1.808, 2.898, 5.771], [3.081, 8.616, 6.631], [5.232, 0.338, 15.949], [1.624, 8.756, 22.636], [5.092, 0.152, 18.824], [5.124, 8.754, 22.632], [8.711, 5.342, 18.919], [3.411, 6.324, 18.491], [6.574, 2.532, 17.316], [3.375, 2.356, 22.198], [3.973, 5.533, 16.725], [1.191, 3.209, 16.228], [9.954, 2.419, 15.89], [6.06, 6.201, 14.775], [3.377, 3.826, 20.807], [6.876, 3.824, 20.816], [5.216, 4.091, 17.309], [1.633, 6.313, 22.58], [1.508, 10.265, 18.942], [-0.126, 3.829, 20.819], [6.873, 2.352, 22.202], [4.921, 4.984, 19.048], [2.125, 4.661, 14.977], [8.623, 6.312, 22.587], [6.432, 1.795, 15.353], [3.236, 1.069, 18.429], [2.408, 1.844, 15.198], [7.124, 0.851, 13.623], [-0.13, 4.781, 16.922], [1.628, 3.504, 22.628], [6.878, 1.099, 20.616], [3.396, -0.019, 14.718], [3.382, 6.354, 20.622], [-0.134, 1.103, 20.621], [1.704, 5.279, 19.015], [5.127, 4.943, 21.104], [-0.128, 9.074, 20.822], [6.877, 6.352, 20.625], [-0.131, 0.107, 16.83], [3.373, 9.074, 20.815], [8.622, 3.503, 22.636], [8.505, 3.909, 17.116], [-0.219, 1.193, 18.552], [3.375, 7.605, 22.208], [5.73, 7.7, 13.48], [-0.126, 7.607, 22.215], [8.624, 4.944, 21.112], [6.935, 5.285, 17.225], [5.125, 1.06, 22.568], [6.874, 7.604, 22.212], [3.373, 1.099, 20.616], [8.733, -0.134, 19.044], [6.876, 9.071, 20.817], [5.126, 6.31, 22.581], [1.148, 9.136, 17.112], [-0.128, 2.356, 22.206], [7.707, 3.811, 15.169], [5.125, 10.188, 21.099], [-0.124, 6.355, 20.63], [8.622, 8.755, 22.64], [1.622, 10.191, 21.104], [5.122, 3.502, 22.628], [-0.018, 6.138, 18.45], [5.161, 9.67, 13.272], [10.05, 7.812, 13.743], [1.424, 2.289, 18.027], [1.622, 1.064, 22.572], [8.622, 10.192, 21.105], [7.12, 0.489, 18.145], [1.627, 4.945, 21.106], [7.536, 7.784, 12.923], [8.62, 1.061, 22.579], [8.831, 2.497, 18.48], [3.887, 2.652, 17.565], [5.279, 3.733, 15.091], [4.867, 7.67, 18.601], [9.466, 0.801, 15.728], [3.008, 6.565, 15.171], [3.409, 3.244, 13.976], [7.528, 5.054, 11.689], [6.689, 4.55, 12.845], [7.931, 0.752, 16.25], [6.974, 8.938, 17.636], [10.218, 7.944, 17.853], [8.614, 0.618, 13.192], [9.624, 0.022, 14.251], [3.036, 6.056, 10.584], [6.92, 6.968, 18.512], [4.942, 9.044, 17.069], [8.924, 7.164, 12.917], [1.436, 9.308, 14.913], [2.201, 7.337, 17.131]]}, "run_times": ["melt and quench of 2 cells with the learned potential PET-MAD, 64 runs (162 atoms): 2,107 to 5,176 s each on 4 vCPUs (AMD EPYC, Intel Xeon).", "r²SCAN relaxation, 128 runs (162 atoms): 114 to 849 s each on 16 vCPUs (AMD EPYC, Intel Xeon).", "HSE06 single point, 4 runs (162 atoms): 663 to 802 s each on 16 vCPUs (Intel Xeon)."]}